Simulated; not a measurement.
{"formula": "RbC8", "space_group": "Fddd", "property": "the elastic constants, and the bulk, shear and Young's moduli, in a hybrid", "method": {"name": "small strains in a hybrid, starting from the crystal as relaxed in B3LYP", "program": "dft", "run_in": "B3LYP", "as_run": ["The DFT code strained the relaxed crystal in B3LYP. Its stresses are corrected for a coarse k-mesh by runs of r²SCAN. r²SCAN has next to no gap there, so a second coarse mesh checks that correction. With unscreened exchange a metal's shear constants may be further off."], "by_quantity": ["bulk modulus: B3LYP, Hill's mean"], "in_general": "The crystal is strained slightly along each independent direction, in the hybrid that relaxed it and its own magnetic order. Each cell's atoms are relaxed on a coarse k-mesh, and r²SCAN's change of stress on a fine one corrects for that, except in a magnetic or correlated insulator, or where a strain nearly closes r²SCAN's gap. The moduli are Hill's means at 0 K. The DFT code relaxes the crystal and each strained cell's atoms, and gives the stresses. Our own scripts combine them and fit the constants.", "caveats": ["Those differ slightly, which adds to the error of any difference between the runs, and can by itself fail a check."]}, "caution": "Some of these results are doubtful; see the notes after them.", "values": {"bulk_modulus_in_GPa": 93, "shear_modulus_in_GPa": 69, "Young's_modulus_in_GPa": 167}, "structure": {"origin_choice": 2, "cell": {"a": 4.955, "b": 8.578, "c": 23.33}, "sites": [["Rb", "8a", 0.125, 0.125, 0.125], ["C", "32h", 0.1244, 0.2919, 0], ["C", "32h", 0.1244, 0.2919, 0.5008]], "relaxed_in": "B3LYP", "starting_structure": "a calculated one from the Alexandria database"}, "notes_on_the_results": {"notes": ["The DFT code strained the relaxed crystal in B3LYP. Its stresses are corrected for a coarse k-mesh by runs of r²SCAN. r²SCAN has next to no gap there, so a second coarse mesh checks that correction. With unscreened exchange a metal's shear constants may be further off.", "Elastic constants in GPa (atoms relaxed under strains of about 2%, x along a and y in the plane of a and b): C₁₁ = 601, C₁₂ = 71.8, C₁₃ = 13.4, C₂₂ = 601, C₂₃ = 13.3, C₃₃ = 28.9, C₄₄ = 4.0, C₅₅ = 3.7, C₆₆ = 264.", "A polycrystal, by Hill's mean: bulk modulus 93.5 GPa, shear modulus 69.3 GPa, Young's modulus 167 GPa, Poisson's ratio 0.20. The crystal is so anisotropic that the mean is only a rough guide, since Reuss's and Voigt's bounds put the bulk modulus between 28.2 and 159 GPa and the shear modulus between 8.7 and 130 GPa.", "With 72 k-points on the coarse mesh in place of 75, the bulk and shear moduli are 94.8 and 68.6 GPa, and single strains' stiffnesses move by up to 13%.", "Held at B3LYP's lattice and not its own, and with its atoms relaxed, r²SCAN gives a bulk modulus of 93.5 GPa and a shear modulus of 69.1 GPa."], "on_the_method": {"caveats": ["With 72 k-points on the coarse mesh in place of 75, the bulk and shear moduli are 94.8 and 68.6 GPa, and single strains' stiffnesses move by up to 13%."]}}, "run_times": {"this_calculation": ["r²SCAN relaxation in a fixed cell for the elastic constants, 7 runs (18 atoms, 12×12×12 k-mesh): from 39 s (4 steps) to 3.4 min (5 steps) on 16 vCPUs, summing to 14 min.", "B3LYP relaxation in a fixed cell for the elastic constants, 6 runs (18 atoms, 75 k-points): from 3.7 min (6 steps) to 14 min (10 steps) on 16 vCPUs, summing to 52 min.", "r²SCAN single point for the elastic constants, 12 runs (18 atoms): from 9 s (75 k-points) to 10 s (72 k-points) on 4 vCPUs (Intel Xeon), summing to 1.9 min.", "r²SCAN single point for the elastic constants, 6 runs (18 atoms, 12×12×12 k-mesh): 24 to 64 s each on 16 vCPUs, summing to 5.0 min.", "B3LYP single point for the elastic constants, 6 runs (18 atoms, 72 k-points): 55 s to 1.9 min each on 16 vCPUs, summing to 7.2 min.", "Together these used 21 vCPU-hours."]}}